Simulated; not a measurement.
{"formula": "Ta4S9Br8", "space_group": "I4mm", "property": "electric field gradients and quadrupole couplings", "method": {"name": "r²SCAN+rVV10", "program": "dft", "known_error": "In our tests on 74 crystals, 83 quadrupole couplings of various elements lay typically 10% from the measured ones, and within 25% four times in five, though small ones can be far off."}, "notes": ["The gradients are for atoms at rest. Vzz is the tensor's principal value of largest size. A coupling is the size of eQVzz/h, for the isotope's tabulated quadrupole moment Q (Stone, IAEA, INDC(NDS)-0833, 2021). A site's number counts its element's sites in the structure's order.", "Spin–orbit coupling is left out, which can move the gradients at and beside Ta. In our tests it moved some heavy elements' by next to nothing, and Bi's in Bi₂Se₃ by over half."], "caution": "The crystal's structure or ground state is in some doubt; see the notes after the results.", "values": {"sites": {"Ta": {"Vzz_1e21_V_per_m2": 8.95, "asymmetry": 0.2, "isotope": "181Ta", "quadrupole_coupling_size_MHz": 686, "highest_NQR_line_MHz": 146}, "S1": {"Vzz_1e21_V_per_m2": -6.67, "asymmetry": 0.0, "isotope": "33S", "quadrupole_coupling_size_MHz": 11.2, "highest_NQR_line_MHz": 5.6}, "S2": {"Vzz_1e21_V_per_m2": 18.8, "asymmetry": 0.06, "isotope": "33S", "quadrupole_coupling_size_MHz": 31.5, "highest_NQR_line_MHz": 15.8}, "S3": {"Vzz_1e21_V_per_m2": 21.5, "asymmetry": 0.1, "isotope": "33S", "quadrupole_coupling_size_MHz": 36.2, "highest_NQR_line_MHz": 18.1}, "Br1": {"Vzz_1e21_V_per_m2": 24.1, "asymmetry": 0.68, "Vzz_axis": "towards a neighbouring Ta", "isotope": "79Br", "quadrupole_coupling_size_MHz": 180, "highest_NQR_line_MHz": 96.5}, "Br2": {"Vzz_1e21_V_per_m2": 22.9, "asymmetry": 0.54, "Vzz_axis": "towards a neighbouring Ta", "isotope": "79Br", "quadrupole_coupling_size_MHz": 171, "highest_NQR_line_MHz": 89.4}}}, "structure": {"cell": {"a": 12.779, "c": 6.946}, "sites": [["Ta", "8d", 0.1828, 0, 0], ["S", "2a", 0, 0, 0.1113], ["S", "8c", 0.1348, 0.1348, 0.7552], ["S", "8c", 0.197, 0.197, 0.0042], ["Br", "8d", 0.2334, 0, 0.346], ["Br", "8d", 0.3604, 0, 0.8552]], "relaxed_in": "r²SCAN+rVV10", "starting_structure": "a measured one from the Crystallography Open Database"}, "ground_state": {"method": "r²SCAN+rVV10", "program": "dft", "energy_above_hull_meV_per_atom": 3, "magnetic_order": "none"}, "notes_on_the_results": {"notes": ["By Löwdin's projections, Br1's p orbital along the axis of Vzz holds 1.62 electrons, and the two across it 1.85 each on average; Br2's p orbital along the axis of Vzz holds 1.61 electrons, and the two across it 1.84 each on average. These counts move charge from anions to cations, so they compare only between sites with like neighbours, and to about 0.03 electron. In our tests such counts followed large changes of a gradient, but not always those of about 10%.", "The remaining notes are on the crystal's structure and ground state.", "In our tests on crystals of molecules, so narrow a gap in r²SCAN+rVV10 was typically 25 to 40% narrower than HSE06's."]}, "run_times": {"this_property": ["r²SCAN+rVV10 single point with electric field gradients (21 atoms, 81 k-points): 18 s on 16 vCPUs (AMD EPYC).", "r²SCAN+rVV10 single point (21 atoms, 81 k-points): 19 s on 16 vCPUs (AMD EPYC).", "Together these used 9.9 vCPU-minutes."]}}